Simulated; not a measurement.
{"formula": "CsCaGaS3", "space_group": "Cmcm", "property": "effective masses", "method": {"name": "r²SCAN+rVV10 without spin–orbit coupling or phonons, as the bare bands' conductivity masses, averaged over each edge's carriers at 300 K", "program": "The DFT code and BoltzTraP2 26.3.1", "known_error": "In our tests against HSE06 with spin–orbit coupling, r²SCAN's mean masses were 8% off for the electrons of 12 semiconductors and 13% off for the holes of nine, which were mostly too light."}, "notes": ["A carrier's mass is the harmonic mean over directions.", "The distance to the next band is the least at one k-point, among the states within 0.1 eV of the edge.", "Values are capped at 50 mₑ. A heavier mass is only rough, and the interpolation's noise can make it far too light.", "The remaining notes are on the crystal's structure and ground state.", "The gap in r²SCAN+rVV10 is typically 20 to 30% too narrow, by our tests."], "structure": {"cell": {"a": 3.965, "b": 15.426, "c": 10.875}, "sites": [["Cs", "4c", 0, 0.2657, 0.25], ["Ca", "4a", 0, 0, 0], ["Ga", "4c", 0, 0.5473, 0.25], ["S", "4c", 0, 0.955, 0.25], ["S", "8f", 0, 0.3813, 0.5725]], "relaxed_in": "r²SCAN+rVV10", "starting_structure": "a calculated one from the Open Quantum Materials Database"}, "values": {"electron_mass_mₑ": 0.44, "electron_masses_by_direction_mₑ": {"along a": 0.22, "along c": 0.62, "along b": 1.5}, "electron_density_of_states_mass_mₑ": 0.53, "effective_density_of_conduction_states_at_300_K_per_cm3": 9.7e+18, "conduction_bottom_at": "Γ", "distance_to_the_next_conduction_band_eV": 0.3, "hole_mass_mₑ": 1.3, "hole_masses_by_direction_mₑ": {"along a": 0.44, "along b": 9.8, "along c": "over 50"}, "hole_density_of_states_mass_mₑ": 4.3, "effective_density_of_valence_states_at_300_K_per_cm3": 2.3e+20, "valence_top_at": "Γ", "distance_to_the_next_valence_band_eV": 0.0}, "ground_state": {"method": "r²SCAN+rVV10", "program": "dft", "energy_above_hull_meV_per_atom": 59, "magnetic_order": "none"}, "notes_on_the_results": {"notes": ["Holes, whose edge lies at Γ: 0.44 mₑ along a, 9.77 along b and 420 along c, with a harmonic mean of 1.26. Their density-of-states mass, with all bands and valleys, is 4.33 mₑ. At the edge's own wavevector, the next band lies 0.01 eV lower. Among the states within 0.1 eV of the edge, that vertical distance falls to zero."]}, "run_times": {"this_property": ["r²SCAN+rVV10 single point with band energies, 6 runs (12 atoms, 48 k-points): from 12 s (bands at 48 k-points) to 22 s (bands at 320 k-points) on 16 vCPUs (Intel Xeon), summing to 1.7 min.", "BoltzTraP2, band interpolation and Boltzmann transport (12 atoms, 8 bands, 658 irreducible k-points): 19 s on 4 vCPUs (AMD EPYC).", "Together these used 28 vCPU-minutes."]}}